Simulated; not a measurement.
{"formula": "Zr", "space_group": "P6/mmm", "property": "dilute substitutional solute", "of": {"solute": "Mn"}, "method": {"name": "r²SCAN supercell, relaxed in a fixed cell and corrected for its strain", "program": "dft", "known_error": "In pure non-magnetic metals, plain r²SCAN missed 22 measured heats of solution by 0.13 eV on average and up to 0.5, 32 changes of volume by 0.6 Å³ and up to 3.8, with transition metals' the worst, and 18 bindings with a vacancy by 0.07 eV and up to 0.2, and all three heats at saturation were 0.3 to 0.7 eV too high."}, "notes": ["One atom of Mn took the place of one of Zr in a supercell of 48 atoms that repeats every 10.1 Å, and the atoms were relaxed in the fixed cell. Each of two unlike sites was calculated.", "An element's sites are numbered in the order in which the structure lists them."], "values": {"replaces": "Zr", "site": ["Zr", "2d", "1/3", "2/3", 0.5], "heat_of_solution_from_its_element_eV": 0.43, "heat_of_solution_at_saturation_eV": 0.69, "change_of_volume_Å3_per_solute_atom": -5.9, "solute_moment_μB": 4.0}, "structure": {"cell": {"a": 5.039, "c": 3.157}, "sites": [["Zr", "1a", 0, 0, 0], ["Zr", "2d", "1/3", "2/3", 0.5]], "relaxed_in": "r²SCAN", "starting_structure": "a calculated one from the Materials Cloud three-dimensional crystals database, as copied in the data set Massive Atomic Diversity"}, "ground_state": {"method": "r²SCAN", "program": "dft", "energy_above_hull_meV_per_atom": 0, "magnetic_order": "none"}, "notes_on_the_results": {"notes": ["Its heat of solution on Zr2 is 0.43 eV, counted from antiferromagnetic δ-Mn (space group Im-3m, lower in r²SCAN than its usual form). The heat would be 0.47 eV on Zr1. At saturation the heat on Zr2 is 0.69 eV, with a chemical potential, counted from the element at 0 K, of −0.26 eV for Mn, in equilibrium with elemental Zr and solid ZrMn₂ from the Materials Project. The higher the heat at saturation, the less dissolves.", "With the Mn on Zr2, relaxing moves the nearest atoms: 11 Zr by 0.05 Å inwards on average. The Mn stays on the site, and as nearest neighbours has 11 Zr at 2.85 to 3.28 Å. By the cell's stress and the host's bulk modulus, each atom of Mn would shrink the crystal by 5.9 Å³, or 25% of a mean atom's volume. The Mn has a moment of 3.99 μB. A real solute's may fluctuate or be screened, which this calculation can't show, and its size and heat depend on it. The cell has a net moment of 3.69 μB, along the solute's.", "On Zr1 the Mn would change the volume by −8.8 Å³, has a moment of 4.30 μB, and has 14 Zr at 3.14 to 3.29 Å.", "No site between the atoms was calculated. Each cell was relaxed again after the Mn had been pushed 0.3 Å off its place, so that no symmetry could hold it. That gained no more than 0.02 eV. A lower form may still have been missed. Zero-point motion and the entropy of vibrations are left out."]}, "run_times": {"this_property": ["Choice of a supercell: 3 s on 16 vCPUs (AMD EPYC).", "r²SCAN single point (3 atoms, 2,880 k-points): 9 s on 4 vCPUs (AMD EPYC).", "r²SCAN single point, 2 runs (3 atoms, 2,880 k-points): 8 to 9 s each on 4 vCPUs (AMD EPYC).", "r²SCAN single point, 4 runs (48 atoms, spin-polarised): from 35 s (3×3×3 k-mesh) to 3.3 min (180 k-points) on 16 vCPUs (AMD EPYC), summing to 6.3 min.", "r²SCAN relaxation in a fixed cell, 8 runs (48 atoms, 3×3×3 k-mesh): from 21 s (4 steps) to 4.4 min (spin-polarised, 5 steps) on 16 vCPUs (AMD EPYC), summing to 13 min.", "Together these used 5.2 vCPU-hours.", "Its runs, timed or not, include those on the perfect crystal, but not any shared ones behind its elements' energies and its competing phases."]}}